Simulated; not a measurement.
{"formula": "C28H24O4", "space_group": "P-1", "property": "relaxed structure and formation energy", "method": {"name": "r²SCAN+rVV10", "program": "dft", "known_error": "On molecular and organic crystals with hydrogen in our tests, none with a Hubbard U, it put 14 formation energies 0.1 eV per atom below their measured enthalpies, and made volumes 5% too small, on average. Its competing phases and elements may have used any of our builds. Put on one zero, their energies agreed within 0.13 meV per atom in nine of ten, but about one magnetic run in fifty ended in another state."}, "notes": ["The hull is built from a list of measured and predicted phases of these elements, in the same method. Most of those were relaxed by a learned potential and then loosely by DFT, which in a few left the potential's cell as it was.", "The formation energy leaves out zero-point energy, which matters with so much hydrogen.", "The cohesive energy is relative to free atoms, and not to free molecules.", "An organic compound can lie far above the hull and still keep, since its bonds change only over high barriers.", "The groups are judged by their atoms' distances, and leave out bonds to metals.", "A label such as C1 counts that element's sites, in the structure's order.", "The formation energy is relative to graphite, H₂ molecules and O₂ molecules.", "Our list of phases has no other structure of this formula, so none was compared.", "In a crystal of molecules, the gap in r²SCAN+rVV10 was typically 35 to 45% narrower than by G₀W₀ in our tests."], "values": {"formation_energy_eV_per_atom": -0.117, "energy_above_hull_meV_per_atom": 204, "cohesive_energy_eV_per_atom": 5.18, "band_gap_eV": 2.41, "gap_is_direct": false, "least_direct_gap_eV": 2.45, "density_g_per_cm3": 1.34, "volume_Å3_per_atom": 9.37, "magnetic_order": "none", "covalent_groups_of_non_metals_per_formula_unit": {"C28H24O4": 1}, "dimensions_of_bonding": 0, "is_polar": false, "nearest_neighbours_Å": {"C–H": 1.08, "C–O": 1.23, "C–C": 1.37}, "neighbours": {"C1 and C2": "1 O at 1.23 to 1.35 Å and 2 C at 1.38 to 1.50 Å", "C3, C12 and C13": "3 C at 1.37 to 1.49 Å", "C4 and C5": "3 H at 1.09 to 1.10 Å and 1 C at 1.47 to 1.50 Å", "C6, C8, C9, C10, C11 and C14": "1 H at 1.08 to 1.09 Å and 2 C at 1.37 to 1.43 Å (C–C–C 107 to 120°)", "C7": "2 C at 1.37 and 1.44 Å and 1 O at 1.39 Å", "H1, H2, H3, H4, H5, H6, H7, H8, H9, H10, H11 and H12": "1 C at 1.08 to 1.10 Å", "O1": "2 C at 1.35 and 1.39 Å (109° apart)", "O2": "1 C at 1.23 Å"}, "lowest_mixture_of_other_formulas": [{"formula": "C", "share_of_atoms": 0.429}, {"formula": "CH4", "space_group": "I-43m", "share_of_atoms": 0.357, "formation_energy_eV_per_atom": -0.258, "structure_is_from": "the Materials Project"}, {"formula": "H2O", "space_group": "R-3", "share_of_atoms": 0.214, "formation_energy_eV_per_atom": -1.067, "structure_is_from": "the Materials Project"}], "energy_above_that_mixture_meV_per_atom": 204}, "structure": {"cell": {"a": 5.416, "b": 8.101, "c": 12.174, "alpha": 87.59, "beta": 79.99, "gamma": 86.54}, "sites": [["C", "2i", 0.0246, 0.3202, 0.3501], ["C", "2i", 0.0194, 0.3148, 0.1414], ["C", "2i", 0.0651, 0.7324, 0.7412], ["C", "2i", 0.1389, 0.7369, 0.9398], ["C", "2i", 0.2171, 0.4348, 0.3638], ["C", "2i", 0.26, 0.8407, 0.699], ["C", "2i", 0.2791, 0.8502, 0.5854], ["C", "2i", 0.281, 0.8945, 0.3137], ["C", "2i", 0.2888, 0.2981, 0.7662], ["C", "2i", 0.3197, 0.838, 0.2055], ["C", "2i", 0.3262, 0.2403, 0.6584], ["C", "2i", 0.4353, 0.9322, 0.4935], ["C", "2i", 0.4597, 0.8581, 0.382], ["C", "2i", 0.4646, 0.2582, 0.8353], ["H", "2i", 0.0625, 0.692, 0.0234], ["H", "2i", 0.1479, 0.8718, 0.9375], ["H", "2i", 0.1317, 0.5535, 0.3947], ["H", "2i", 0.1134, 0.97, 0.3445], ["H", "2i", 0.1199, 0.3731, 0.7963], ["H", "2i", 0.1799, 0.8695, 0.1531], ["H", "2i", 0.185, 0.2663, 0.606], ["H", "2i", 0.3313, 0.3841, 0.4241], ["H", "2i", 0.332, 0.6858, 0.9165], ["H", "2i", 0.337, 0.4577, 0.2839], ["H", "2i", 0.373, 0.9026, 0.7473], ["H", "2i", 0.4343, 0.3036, 0.9195], ["O", "2i", 0.1049, 0.7486, 0.556], ["O", "2i", 0.2059, 0.3946, 0.1107]], "relaxed_in": "r²SCAN+rVV10", "before_relaxation": {"source": "a measured one from the Crystallography Open Database", "space_group": "P-1", "cell": {"a": 5.613, "b": 8.345, "c": 12.339, "alpha": 88.55, "beta": 78.74, "gamma": 87.54}, "sites": [["C", "2i", 0.0114, 0.3143, 0.348], ["C", "2i", 0.016, 0.3067, 0.1431], ["C", "2i", 0.0719, 0.7391, 0.7401], ["C", "2i", 0.128, 0.7444, 0.9387], ["C", "2i", 0.2019, 0.4267, 0.3615], ["C", "2i", 0.2613, 0.8468, 0.6976], ["C", "2i", 0.2831, 0.8533, 0.5867], ["C", "2i", 0.2856, 0.8955, 0.3187], ["C", "2i", 0.3133, 0.2989, 0.7651], ["C", "2i", 0.3166, 0.8363, 0.2127], ["C", "2i", 0.3427, 0.2395, 0.6589], ["C", "2i", 0.4377, 0.9338, 0.4937], ["C", "2i", 0.4582, 0.8598, 0.383], ["C", "2i", 0.4827, 0.26, 0.8293], ["H", "2i", 0.078, 0.687, 0.0073], ["H", "2i", 0.101, 0.8575, 0.9505], ["H", "2i", 0.1261, 0.5264, 0.3897], ["H", "2i", 0.1485, 0.9593, 0.3467], ["H", "2i", 0.1789, 0.3652, 0.7928], ["H", "2i", 0.2012, 0.8619, 0.1696], ["H", "2i", 0.228, 0.2666, 0.6158], ["H", "2i", 0.2964, 0.3807, 0.4123], ["H", "2i", 0.2977, 0.721, 0.9109], ["H", "2i", 0.306, 0.4454, 0.2912], ["H", "2i", 0.3523, 0.902, 0.7388], ["H", "2i", 0.4619, 0.2985, 0.9008], ["O", "2i", 0.1159, 0.7522, 0.5573], ["O", "2i", 0.1938, 0.3859, 0.1141]]}}, "measured": ["Measured at an unlisted temperature: a = 5.613 Å, b = 8.345 Å, c = 12.339 Å, α = 88.55°, β = 78.74° and γ = 87.54° (Zhou et al., Chemical communications (Cambridge, England), 2016; COD 7125282). The relaxed volume is 7.3% smaller. In the measured cell, the relaxed fractional coordinates put every atom but H within 0.14 Å of its measured place, and every H within 0.36 Å. A measured place of H is often rough, above all where it was found with X-rays, which hardly see H and put it too near the atom that it is bonded to."], "notes_on_the_results": {"notes": ["DFT reaches this structure both by itself and after a learned potential has taken the relaxation's first steps. No distortion of lower symmetry was looked for, except any that an order of spins or orbitals brings, so the crystal may be unstable against one.", "Its volume ends 7% smaller than in the measured structure from which it began. The calculation leaves out thermal and zero-point expansion.", "The strongest bonds, judged by their lengths, form separate C₂₈H₂₄O₄ groups, and the shortest contact between those is H–H at 2.19 Å. Between atoms other than H it is C–O at 3.44 Å.", "No moments survive from a start with parallel spins.", "The band gap is indirect, from the zone-boundary point k = (0, 0.5, 0.5) to the zone-boundary point k = (0, 0, 0.5). The least direct gap lies at Γ. Here k is in the reciprocal axes of the conventional cell."]}, "run_times": {"relaxation_and_ground_state": ["The learned potential PET-MAD, first guess at the structure, which DFT may not use (56 atoms): 29 s on 4 vCPUs (Intel Xeon).", "r²SCAN+rVV10 single point, 2 runs (56 atoms, 16 k-points, spin-polarised): 14 to 15 s each on 16 vCPUs (Intel Xeon).", "r²SCAN+rVV10 relaxation, 4 runs (56 atoms): from 13 s (24 k-points, 2 steps) to 68 s (16 k-points, 15 steps) on 16 vCPUs (Intel Xeon), summing to 2.3 min.", "r²SCAN+rVV10 single point with band energies, 2 runs (56 atoms, 24 k-points): 16 s (bands at 111 k-points) and 18 s (bands at 51 k-points) on 16 vCPUs.", "Together these used 56 vCPU-minutes."]}}